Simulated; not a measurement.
{"formula": "P2TeS8", "space_group": "C2/m", "property": "refractive index and optical absorption", "method": {"name": "r²SCAN+rVV10 by independent particles, moved to HSE06's gap, without excitons, local fields, phonons or spin–orbit coupling", "program": "dft", "known_error": "In our tests on 54 crystals with direct gaps over 1.2 eV, it missed the refractive index measured below the gap by 3% on average, while Abbe numbers were about a quarter too high, and absorption near the edge was often only half the measured."}, "notes": ["Local fields would lower the index and the absorption most for light polarised perpendicular to its layers. In our tests on four layered semiconductors, that index less the one within the layers was 0.2 to 0.6 too high, so a large birefringence may be half the real one, and a small one many times too small or of the wrong sign. If p, d or f levels of Te form a band edge, spin–orbit coupling mixes them, which can brighten a weak or forbidden transition, though not one that parity forbids, and can shrink the spread between polarisations.", "The onsets share the error of HSE06's gap. In our tests on 150 semiconductors to which it gave 1 to 4 eV, HSE06 missed the measured gap by 0.3 eV on average, and was up to about 1 eV too narrow in ionic ones.", "Coordinates of k are in the reciprocal axes of the conventional cell.", "The remaining notes are on the crystal's structure and ground state.", "Without spin–orbit coupling, a narrow gap in r²SCAN+rVV10 of a compound of Sb, Te, Hg or Tl can be too wide as well as too narrow."], "caution": "Some of these results are doubtful; see the notes after them.", "values": {"refractive_index_at_long_wavelengths": 2.81, "electronic_permittivity": 7.87, "refractive_index_at_589_nm": 3.75, "refractive_index_at_589_nm_by_polarisation": {"along b": 2.46, "at 30° from a": 3.28, "at 48° from c": 5.04}, "birefringence_at_long_wavelengths": 0.943, "birefringence_at_589_nm": 2.578, "abbe_number": null, "onset_of_direct_absorption_at_1_per_μm_eV": 2.13, "onset_above_band_gap_eV": 0.44, "onset_of_direct_absorption_at_10_per_μm_eV": 2.26, "direct_absorption_at_589_nm_per_μm": 0.52, "efficiency_of_an_ideal_solar_cell_0.5_μm_thick_by_direct_absorption_percent": 16.9}, "structure": {"cell": {"a": 9.476, "b": 10.61, "c": 6.065, "beta": 108.35}, "sites": [["P", "4i", 0.2344, 0, 0.6961], ["Te", "2a", 0, 0, 0], ["S", "4i", 0.2465, 0, 0.3669], ["S", "4i", 0.4704, 0, 0.8163], ["S", "8j", 0.1445, 0.1547, 0.7939]], "relaxed_in": "r²SCAN+rVV10", "starting_structure": "a calculated one from the Alexandria database"}, "ground_state": {"method": "r²SCAN+rVV10", "program": "dft", "energy_above_hull_meV_per_atom": 87, "magnetic_order": "none"}, "notes_on_the_results": {"notes": ["Every transition is moved up by 0.64 eV, which makes the least direct gap 1.69 eV, as in HSE06. That is also its band gap.", "The transition across r²SCAN+rVV10's least direct gap, at the zone-boundary point k = (1, 0, −0.5), is forbidden or nearly so: its Kane energy 2|p|²/m is under 0.01 eV. The first transition at that point whose mean Kane energy is 1 eV or more lies 0.72 eV higher.", "Direct absorption that is under 1 per μm, but can still matter in a thick piece, begins at the least direct gap of 1.69 eV.", "Some polarisation reaches 1 per μm at 2.10 eV, and at 2.47 eV all of them do, a spread of 0.37 eV. The first polarisation lies at 52° from c and the last along b, 90° apart.", "Up to 9 eV, the mean ε₂, smoothed, has peaks of 14 at 2.4 eV, 10 at 3.4 eV and 5.7 at 7.8 eV.", "Light of 589 nm lies above the direct gap, so the index there is the real part of a complex one, which we haven't tested and which can change fast with the wavelength. The mean index doesn't rise from 656 nm to 486, where it is 3.35 and 2.48, so it has no Abbe number.", "Sunlight (AM1.5G) offers 22.8 mA/cm² above the band gap of 1.69 eV, of which a film 500 nm thick on a mirror, with no reflection at its front, absorbs 13.4. With only the radiative loss of a perfect absorber with that gap, a film's efficiency would be 16.9%.", "Spin–orbit coupling, which is left out, narrows the least direct gap by 0.07 eV, and may move the onsets by as much."]}, "run_times": {"this_property": ["HSE06 single point with band energies (11 atoms, 75 k-points, bands at 7 k-points): 39 s on 16 vCPUs (AMD EPYC).", "r²SCAN+rVV10 single point with independent-particle optics, 2 runs (11 atoms, 60 k-points): 27 s (1 k-point for the optics, 18 empty bands) and 12 min (53 empty bands) on 4 vCPUs (AMD EPYC).", "Together these used 59 vCPU-minutes."]}}